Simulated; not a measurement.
{"material": "amorphous SiO₂/largely crystalline HfO₂ with an oxide layer of Ti", "family": "dipole layers between amorphous silica and largely crystalline hafnia", "design": {"dopant": "Ti", "codopant": null, "share": 50}, "added_cations_1e14_per_cm2": {"Ti": 7.26}, "method": "Learned potentials made this structure. NEP89 quenched the two films, and PET-MAD relaxed them, and then, with every mass set to 25 u, melted the middle of the stack at 5000 K, held it at 3200 K for 4.5 ps, cooled it to 1400 K in 9 ps and then to 100 K, and relaxed it. r²SCAN at 500 eV (PAW, Γ point, dipole correction) then relaxed it for up to 12 steps, towards 0.12 eV/Å. Atoms tagged 0 stayed where the potentials put them, and those tagged 2 moved as one body. The undoped stacks' and crystalline oxides' values were calculated beforehand in the DFT code, with the same PAW files. A threshold shift is the vacuum step of a blank, which is the same stack with a layer of HfO₂, less this stack's.", "check_against_measurements": "This method missed its check: for six elements, differences between mean shifts were 0.32 V off, where 0.25 was allowed and predicting no change gives 0.44. That supports a large change's direction, and not its size. The other quantities are unchecked. Measured with Ti alone, in other stacks: about +0.25 V for 1 nm of its oxide (Maeng et al., Applied Physics Letters 96, 082905, 2010).", "limits": "There is no silicon channel, gate metal or fixed charge, and the layer was put at the interface by hand. The potentials have no explicit long-range electrostatics. PET-MAD's energies favour large dipoles more than r²SCAN's do, so it probably exaggerates differences between layers. The slab's free faces can set its gap. The melt's height is fixed by an assumed volume for each oxide, which the added thickness mostly repeats.", "note": "This is one small glass. Its step scatters from glass to glass by 0.6 to 1.2 V, depending on the layer, so only the mean of many is a prediction. A state's shares are as the DFT code divides it among the atoms, and another division would give other shares.", "zero_of_the_shifts": "The blank only adds HfO₂ to HfO₂, which should shift nothing, yet its vacuum step lies 0.26 ± 0.05 V from that of the stack with no layer, for an unknown cause. So the zero of these shifts is unsure by about that much, and those from the blank were mostly more negative than the measured ones. This layer's mean shift is negative from the blank and positive from the stack with no layer, so the calculation doesn't show which way it moves a threshold.", "threshold_shift_of_all_cells_V": {"mean": -0.029, "standard_error": 0.062, "cells": 127, "mean_from_the_stack_with_no_layer": 0.234}, "r2SCAN": {"vacuum_step_hafnia_less_silica_eV": -1.0, "slab_gap_eV": 3.244, "highest_filled_state_shares": {"O": 0.94, "Si": 0.0, "Hf": 0.05, "Ti": 0.01}, "lowest_empty_state_shares": {"O": 0.22, "Si": 0.01, "Hf": 0.01, "Ti": 0.76}, "threshold_shift_V": 0.546, "largest_force_left_eV_per_angstrom": 0.1, "dopants": {"Ti": {"effective_coordination_number": 4.35, "oxygen_bond_angstrom": 1.883, "share_of_its_oxygens_on_Si": 0.34, "share_of_its_oxygens_on_Hf": 0.62}}, "Si_O_Si_bridges": 41, "oxygens_on_one_Si": 14, "O_O_bonds": 0}, "structure_from_the_learned_potentials": {"cell_angstrom": [10.5, 10.5, 29.0], "elements": "O O Si Si Si O O O Si O O Si O O Si O Si O Si Si O O O O O Si O Si O O O O Si O Si Si O O Si O O O O Si O O O O O O Si O O Si O O O O O O Si O Si O Si Si O O O Si Si O O O O O O O Hf O O Hf O Hf O Hf Hf O Hf O Hf Hf O O Hf O O O Hf O O O O O O Hf O O Hf O O Hf O O Hf O Hf O Hf O Hf Hf Hf O Hf O Hf O O O Hf O O O O O O O O O Hf O O Hf O O Ti O Ti O O O Ti O Ti O O O O Ti O O Ti Ti O O Ti O", "tags": "111000111001100110111010000111100000001000100111101011110011111010111000221111211121221112211211222122211221112111112111122122111212121122111112111111111111111111111111", "positions_angstrom": [[6.908, 10.36, 10.831], [1.438, 8.967, 10.926], [1.004, 5.833, 11.123], [5.177, 0.056, 6.881], [10.236, 8.836, 7.266], [8.065, 0.122, 8.58], [10.376, 2.744, 12.312], [9.392, 8.714, 11.362], [7.855, 2.839, 10.42], [1.141, 4.42, 7.66], [4.697, 5.555, 5.7], [0.098, 2.154, 10.806], [9.345, 2.503, 9.853], [2.021, 5.082, 5.295], [1.091, 3.98, 6.094], [0.466, 6.844, 12.281], [7.28, 0.645, 12.223], [6.965, 6.523, 6.843], [10.476, 9.422, 10.406], [4.6, 3.942, 9.216], [1.378, 6.39, 9.617], [5.476, 10.496, 8.444], [8.307, 6.654, 9.32], [4.266, 1.364, 6.481], [8.49, 2.088, 6.851], [3.159, 6.142, 5.826], [2.283, 10.496, 5.51], [6.701, 0.496, 9.372], [2.311, 5.067, 11.698], [1.498, 2.535, 10.089], [4.897, 4.175, 10.796], [9.384, 10.019, 6.47], [2.674, 8.983, 6.024], [4.204, 9.258, 6.601], [2.622, 1.268, 6.494], [8.585, 3.684, 6.507], [8.774, 4.814, 7.687], [2.877, 6.382, 7.413], [2.732, 1.607, 9.492], [6.706, 0.15, 6.274], [2.934, 7.616, 5.142], [1.292, 8.655, 6.855], [6.72, 2.142, 9.48], [8.154, 0.487, 7.002], [1.854, 2.555, 5.915], [8.359, 6.455, 11.971], [3.188, 4.66, 9.197], [2.535, 9.096, 13.334], [4.092, 2.394, 9.068], [9.471, 7.399, 7.074], [5.411, 0.173, 14.276], [7.084, 4.106, 5.916], [7.597, 4.409, 10.469], [7.945, 4.217, 15.71], [7.775, 2.148, 11.87], [3.448, 2.959, 12.684], [10.009, 3.853, 5.661], [5.543, 4.683, 8.064], [2.273, 10.25, 18.459], [10.122, 5.035, 10.704], [8.603, 5.654, 10.583], [4.117, 1.012, 14.732], [9.479, 7.52, 12.481], [2.164, 1.002, 8.053], [3.799, 4.406, 12.001], [2.068, 5.464, 8.476], [2.506, 9.093, 16.222], [3.046, 0.591, 10.736], [4.831, 1.008, 17.344], [8.352, 6.4, 7.706], [6.032, 5.204, 6.59], [10.206, 9.215, 8.847], [9.332, 3.335, 22.214], [1.826, 10.195, 21.595], [9.91, 1.763, 20.353], [10.09, 5.207, 20.185], [9.2, 7.96, 14.017], [4.991, 5.492, 16.791], [3.269, 8.596, 22.043], [1.291, 3.451, 14.788], [7.314, 6.618, 18.369], [6.315, 10.234, 17.308], [9.911, 8.679, 23.858], [5.848, 3.687, 20.867], [1.857, 1.6, 23.52], [3.038, 1.559, 21.857], [2.299, 5.065, 15.975], [4.881, 5.612, 20.828], [9.217, 2.001, 17.079], [4.086, 3.377, 22.009], [8.644, 1.416, 22.009], [0.579, 0.011, 19.869], [4.882, 7.112, 18.607], [6.768, 4.751, 22.754], [5.862, 0.007, 20.94], [8.449, 5.72, 16.146], [9.723, 7.029, 21.972], [7.17, 7.742, 23.785], [5.894, 6.615, 22.833], [2.908, 8.143, 20.092], [9.837, 10.17, 21.718], [1.462, 3.551, 21.72], [1.938, 8.647, 23.673], [6.822, 1.925, 21.172], [6.178, 6.778, 14.989], [0.584, 6.922, 23.433], [1.68, 6.811, 21.735], [1.996, 1.882, 19.886], [6.381, 7.686, 19.847], [4.888, 3.54, 19.074], [1.85, 5.026, 23.743], [3.529, 1.983, 18.353], [6.69, 0.226, 15.31], [1.505, 1.136, 13.513], [8.658, 9.645, 15.052], [7.588, 8.604, 16.512], [8.677, 5.239, 21.974], [0.23, 8.62, 19.606], [0.591, 3.371, 19.873], [10.151, 3.544, 18.094], [1.063, 6.859, 19.621], [2.981, 5.172, 22.034], [0.469, 3.384, 23.414], [7.394, 6.839, 21.393], [8.34, 8.538, 22.38], [9.853, 1.418, 23.702], [3.461, 8.579, 18.109], [2.155, 1.475, 16.473], [7.816, 0.874, 17.787], [7.337, 10.332, 22.378], [3.966, 5.305, 18.712], [9.873, 5.209, 23.754], [3.736, 3.881, 15.131], [5.354, 8.387, 21.596], [7.639, 4.452, 20.17], [7.57, 9.193, 20.273], [3.899, 6.762, 23.095], [4.265, 0.02, 22.281], [5.387, 9.497, 19.086], [2.708, 3.932, 17.663], [8.657, 5.102, 18.486], [4.407, 1.295, 20.16], [7.749, 3.622, 17.254], [0.645, 10.268, 23.308], [0.143, 0.496, 10.981], [5.841, 0.846, 12.897], [6.157, 7.098, 16.741], [5.007, 9.123, 14.078], [0.098, 2.3, 14.068], [4.949, 8.579, 16.623], [4.631, 5.324, 13.024], [10.286, 8.894, 16.194], [5.173, 5.269, 14.76], [0.649, 6.104, 15.516], [3.473, 8.405, 14.771], [8.332, 10.453, 13.212], [10.498, 0.678, 18.01], [2.4, 6.722, 17.916], [2.331, 5.058, 19.994], [9.896, 7.067, 16.241], [9.978, 0.846, 15.445], [10.143, 6.519, 18.011], [1.254, 0.0, 16.727], [2.989, 2.358, 14.328], [3.334, 6.58, 15.021], [6.656, 4.144, 14.787], [2.036, 10.268, 12.058], [9.099, 3.168, 15.196]]}, "structure_after_r2SCAN": {"cell_angstrom": [10.5, 10.5, 29.0], "elements": "O O Si Si Si O O O Si O O Si O O Si O Si O Si Si O O O O O Si O Si O O O O Si O Si Si O O Si O O O O Si O O O O O O Si O O Si O O O O O O Si O Si O Si Si O O O Si Si O O O O O O O Hf O O Hf O Hf O Hf Hf O Hf O Hf Hf O O Hf O O O Hf O O O O O O Hf O O Hf O O Hf O O Hf O Hf O Hf O Hf Hf Hf O Hf O Hf O O O Hf O O O O O O O O O Hf O O Hf O O Ti O Ti O O O Ti O Ti O O O O Ti O O Ti Ti O O Ti O", "tags": "111000111001100110111010000111100000001000100111101011110011111010111000221111211121221112211211222122211221112111112111122122111212121122111112111111111111111111111111", "positions_angstrom": [[6.914, 10.36, 10.812], [1.439, 8.996, 10.902], [0.998, 5.854, 11.104], [5.177, 0.056, 6.881], [10.236, 8.836, 7.266], [8.065, 0.122, 8.58], [10.409, 2.798, 12.223], [9.394, 8.74, 11.354], [7.885, 2.856, 10.361], [1.141, 4.42, 7.66], [4.697, 5.555, 5.7], [0.113, 2.172, 10.737], [9.373, 2.538, 9.77], [2.021, 5.082, 5.295], [1.091, 3.98, 6.094], [0.454, 6.862, 12.263], [7.295, 0.685, 12.171], [6.965, 6.523, 6.843], [10.475, 9.446, 10.395], [4.601, 3.944, 9.197], [1.385, 6.407, 9.603], [5.476, 10.496, 8.444], [8.293, 6.671, 9.31], [4.266, 1.364, 6.481], [8.49, 2.088, 6.851], [3.159, 6.142, 5.826], [2.283, 10.496, 5.51], [6.701, 0.501, 9.36], [2.3, 5.084, 11.676], [1.53, 2.538, 10.057], [4.907, 4.184, 10.767], [9.384, 10.019, 6.47], [2.674, 8.983, 6.024], [4.204, 9.258, 6.601], [2.622, 1.268, 6.494], [8.585, 3.684, 6.507], [8.774, 4.814, 7.687], [2.877, 6.382, 7.413], [2.757, 1.608, 9.474], [6.706, 0.15, 6.274], [2.934, 7.616, 5.142], [1.292, 8.655, 6.855], [6.737, 2.146, 9.451], [8.154, 0.487, 7.002], [1.854, 2.555, 5.915], [8.348, 6.467, 11.954], [3.179, 4.646, 9.188], [2.525, 9.11, 13.293], [4.105, 2.397, 9.032], [9.471, 7.399, 7.074], [5.398, 0.191, 14.138], [7.084, 4.106, 5.916], [7.602, 4.419, 10.436], [7.95, 4.242, 15.562], [7.843, 2.16, 11.808], [3.437, 2.956, 12.592], [10.009, 3.853, 5.661], [5.543, 4.683, 8.064], [2.257, 10.299, 18.33], [10.116, 5.067, 10.673], [8.594, 5.669, 10.564], [4.071, 0.966, 14.602], [9.467, 7.534, 12.45], [2.164, 1.002, 8.053], [3.791, 4.419, 11.948], [2.068, 5.464, 8.476], [2.492, 9.137, 16.092], [3.089, 0.586, 10.7], [4.835, 1.124, 17.205], [8.352, 6.4, 7.706], [6.032, 5.204, 6.59], [10.206, 9.215, 8.847], [9.296, 3.389, 22.055], [1.791, 10.25, 21.436], [9.857, 1.805, 20.189], [10.057, 5.253, 20.032], [9.175, 7.97, 13.984], [5.013, 5.518, 16.666], [3.233, 8.65, 21.885], [1.286, 3.471, 14.689], [7.298, 6.657, 18.225], [6.275, 10.311, 17.186], [9.875, 8.733, 23.7], [5.824, 3.733, 20.724], [1.821, 1.655, 23.361], [3.002, 1.613, 21.698], [2.288, 5.104, 15.84], [4.865, 5.678, 20.667], [9.217, 2.04, 16.942], [4.05, 3.432, 21.851], [8.608, 1.47, 21.851], [0.54, 0.045, 19.721], [4.871, 7.187, 18.436], [6.732, 4.806, 22.596], [5.824, 0.057, 20.796], [8.48, 5.73, 15.992], [9.687, 7.083, 21.814], [7.134, 7.796, 23.626], [5.858, 6.67, 22.675], [2.895, 8.191, 19.941], [9.802, 10.225, 21.56], [1.426, 3.605, 21.562], [1.902, 8.701, 23.515], [6.789, 1.975, 21.012], [6.17, 6.827, 14.858], [0.548, 6.976, 23.275], [1.645, 6.865, 21.576], [1.955, 1.935, 19.731], [6.362, 7.742, 19.692], [4.868, 3.602, 18.936], [1.814, 5.08, 23.584], [3.51, 2.062, 18.21], [6.655, 0.248, 15.19], [1.5, 1.141, 13.439], [8.643, 9.686, 14.984], [7.534, 8.649, 16.419], [8.641, 5.293, 21.816], [0.221, 8.651, 19.451], [0.538, 3.402, 19.734], [10.146, 3.582, 17.938], [1.025, 6.882, 19.456], [2.945, 5.226, 21.876], [0.433, 3.438, 23.256], [7.358, 6.894, 21.237], [8.304, 8.593, 22.221], [9.817, 1.473, 23.543], [3.427, 8.626, 17.973], [2.169, 1.535, 16.355], [7.822, 0.899, 17.624], [7.301, 10.386, 22.219], [3.961, 5.372, 18.58], [9.838, 5.264, 23.596], [3.724, 3.902, 15.016], [5.318, 8.441, 21.438], [7.607, 4.498, 20.006], [7.535, 9.26, 20.112], [3.863, 6.816, 22.936], [4.229, 0.074, 22.123], [5.358, 9.56, 18.931], [2.701, 3.998, 17.53], [8.631, 5.14, 18.322], [4.377, 1.36, 20.017], [7.736, 3.652, 17.101], [0.609, 10.323, 23.149], [0.129, 0.521, 10.936], [5.85, 0.947, 12.812], [6.138, 7.178, 16.598], [5.037, 9.139, 13.882], [0.096, 2.322, 13.965], [4.912, 8.652, 16.457], [4.612, 5.36, 12.951], [10.265, 8.929, 16.107], [5.182, 5.286, 14.673], [0.662, 6.156, 15.334], [3.529, 8.43, 14.676], [8.342, 10.488, 13.159], [10.499, 0.729, 17.868], [2.39, 6.766, 17.759], [2.317, 5.125, 19.845], [9.911, 7.094, 16.078], [9.979, 0.877, 15.326], [10.143, 6.527, 17.848], [1.274, 0.049, 16.6], [2.984, 2.371, 14.242], [3.351, 6.615, 14.933], [6.656, 4.171, 14.642], [2.065, 10.29, 12.024], [9.098, 3.191, 15.054]]}, "run_times": ["melt and quench of 2 cells with the learned potential PET-MAD, 64 runs (168 atoms): 2,288 to 5,323 s each on 4 vCPUs (AMD EPYC, Intel Xeon).", "r²SCAN relaxation, 128 runs (168 atoms): 71 to 881 s each on 16 vCPUs (AMD EPYC, Intel Xeon).", "HSE06 single point, 4 runs (168 atoms): 429 to 846 s each on 16 vCPUs (AMD EPYC, Intel Xeon)."]}